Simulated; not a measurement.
{"formula": "Zn3SbI3", "space_group": "Pm", "property": "band gap", "method": {"name": "HSE06, without phonons or spin–orbit coupling, but for the values that name the coupling", "program": "dft", "known_error": "In our tests on 31 oxides and halides of Zn, Cd, Ga, In, Ge, Sn or Sb, HSE06's gap was nearly always narrower than the measured one, by 0.55 eV on average."}, "notes": ["The change that spin–orbit coupling makes to the gap is from HSE06 made self-consistent with it."], "structure": {"cell": {"a": 7.125, "b": 4.367, "c": 7.459, "beta": 90.01}, "sites": [["Zn", "1a", 0, 0, 0], ["Zn", "1a", 0.4964, 0, 0.2755], ["Zn", "1b", 0.0306, 0.5, 0.4493], ["Sb", "1a", 0.1409, 0, 0.3123], ["I", "1a", 0.6355, 0, 0.9498], ["I", "1b", 0.1288, 0.5, 0.8072], ["I", "1b", 0.6425, 0.5, 0.4588]], "relaxed_in": "r²SCAN+rVV10", "starting_structure": "a calculated one from the Alexandria database"}, "values": {"band_gap_eV": 1.9, "gap_type": "direct", "valence_top_at": "Γ", "conduction_bottom_at": "Γ", "least_direct_gap_eV": 1.9, "band_gap_with_spin_orbit_eV": 1.82, "least_direct_gap_with_spin_orbit_eV": 1.82}, "ground_state": {"method": "r²SCAN+rVV10", "program": "dft", "energy_above_hull_meV_per_atom": 13, "band_gap_eV": 1.46, "band_gap_with_spin_orbit_eV": 1.4, "magnetic_order": "none"}, "run_times": {"this_property": ["HSE06 single point with band energies (7 atoms, 72 k-points, bands at 5 k-points): 26 s on 16 vCPUs (AMD EPYC).", "HSE06 single point (7 atoms, 18 k-points): 9 s on 16 vCPUs (AMD EPYC).", "HSE06+SOC single point (7 atoms, 18 k-points): 73 s on 16 vCPUs (Intel Xeon).", "Together these used 29 vCPU-minutes."]}}